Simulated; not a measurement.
{"formula": "TlIBr3", "space_group": "P-1", "property": "relaxed structure and formation energy", "method": {"name": "r²SCAN+rVV10", "program": "our DFT code"}, "notes": ["The values with spin–orbit coupling rest on a further run, with no atom moved. All the others leave it out. In our tests on six compounds, our DFT code and VASP differed by 0.01 eV per atom on average in the coupling's effect on the formation energy.", "The hull is built from a list of measured and predicted phases of these elements, in the same method. Most of those were relaxed by a learned potential and then loosely by DFT, which in a few left the potential's cell as it was.", "Without spin–orbit coupling, which lowers free atoms of Tl, Pb, Bi and Po, the cohesive energy is too high.", "A label such as Br1 counts that element's sites, in the structure's order.", "The formation energy is relative to hcp Tl, solid I₂ and solid Br₂.", "Our list of phases has no other structure of this formula, so none was compared."], "caution": "Some of these results are doubtful; see the notes after them.", "structure": {"cell": {"a": 5.461, "b": 8.1, "c": 8.997, "alpha": 120.5, "beta": 100.23, "gamma": 87.44}, "sites": [["Tl", "2i", 0.2436, 0.1534, 0.3468], ["I", "2i", 0.2612, 0.397, 0.8536], ["Br", "2i", 0.2091, 0.1446, 0.9586], ["Br", "2i", 0.2057, 0.7884, 0.4161], ["Br", "2i", 0.2725, 0.6037, 0.7003]], "relaxed_in": "r²SCAN+rVV10", "before_relaxation": {"source": "a calculated one from the Alexandria database", "space_group": "P-1", "cell": {"a": 5.465, "b": 8.481, "c": 9.87, "alpha": 111.57, "beta": 105.6, "gamma": 93.32}, "sites": [["Tl", "2i", 0.1844, 0.1844, 0.3722], ["I", "2i", 0.2541, 0.3895, 0.853], ["Br", "2i", 0.1472, 0.1572, 0.9638], ["Br", "2i", 0.213, 0.8146, 0.4262], ["Br", "2i", 0.3095, 0.5866, 0.6974]]}}, "values": {"formation_energy_eV_per_atom": -0.383, "energy_above_hull_meV_per_atom": 81, "cohesive_energy_eV_per_atom": 2.03, "band_gap_eV": 0.64, "gap_is_direct": false, "least_direct_gap_eV": 0.93, "density_g_per_cm3": 5.63, "volume_Å3_per_atom": 33.69, "magnetic_order": "none", "formation_energy_with_spin_orbit_eV_per_atom": -0.35, "band_gap_with_spin_orbit_eV": 0.58, "least_direct_gap_with_spin_orbit_eV": 0.86, "dimensions_of_bonding": 3, "is_polar": false, "nearest_neighbours_Å": {"I–Br": 2.66, "Tl–Br": 3.26}, "neighbours": {"Tl": "8 Br at 3.26 to 3.57 Å [1 more Br at 4.22 Å]", "I": "3 Br (1 at 2.66, 1 at 2.69 and 1 at 3.02 Å) and 1 I at 3.16 Å", "Br1": "1 I at 2.69 Å and 2 Tl at 3.30 and 3.43 Å", "Br2": "1 I at 3.02 Å and 3 Tl (1 at 3.26, 1 at 3.34 and 1 at 3.40 Å)", "Br3": "1 I at 2.66 Å and 3 Tl (1 at 3.40, 1 at 3.45 and 1 at 3.57 Å)"}, "shortest_distances_of_other_pairs_Å": {"Tl–I": 3.93}, "lowest_mixture_of_other_formulas": [{"formula": "TlBr3", "space_group": "C2/m", "share_of_atoms": 0.622, "formation_energy_eV_per_atom": -0.577, "structure_is_by_analogy": true}, {"formula": "I3Br", "space_group": "Pmmn", "share_of_atoms": 0.267, "formation_energy_eV_per_atom": -0.052, "structure_is_by_analogy": true}, {"formula": "Tl2Br3", "space_group": "C2/c", "share_of_atoms": 0.111, "formation_energy_eV_per_atom": -0.826, "structure_is_from": "the Materials Project"}], "energy_above_that_mixture_meV_per_atom": 81}, "notes_on_the_results": {"notes": ["DFT reaches this structure both by itself and after a learned potential has taken the relaxation's first steps. No distortion of lower symmetry was looked for, except any that an order of spins or orbitals brings, so the crystal may be unstable against one.", "With a gap as narrow as this crystal's, r²SCAN+rVV10 can put the wrong valley lowest, as it does in Ge.", "The crystal's relaxation moved far from the starting structure.", "Through its 8 Br, Tl shares edges with 7 Tl and 2 I, and corners with 4 I. Through its 3 Br, I shares edges with 2 Tl, and corners with 4 Tl.", "No moments survive from a start with parallel spins.", "The band gap is indirect, from a point near k = (0.37, 0.03, −0.33) to the zone-boundary point k = (0, 0, 0.5). The least direct gap lies at a point near k = (0.29, 0.49, −0.51). Here k is in the reciprocal axes of the conventional cell.", "At its size, the gap in r²SCAN+rVV10 is typically 20 to 40% too narrow, by our tests, and can be under half the real one."], "on_the_method": {"known_error": "On compounds with a large volume per atom in our tests, it missed measured formation enthalpies by 0.06 eV per atom and volumes by 1.7% on average. Its competing phases and elements may have used any of our builds. Put on one zero, their energies agreed within 0.13 meV per atom in nine of ten, but about one magnetic run in fifty ended in another state."}}, "run_times": {"relaxation_and_ground_state": ["The learned potential PET-MAD, first guess at the structure, which DFT may not use (10 atoms): 13 s on 4 vCPUs (AMD EPYC).", "Our DFT code, r²SCAN+rVV10 single point, 2 runs (10 atoms, 36 k-points, spin-polarised): 8 to 11 s each on 16 vCPUs (Intel Xeon).", "Our DFT code, r²SCAN+rVV10 single point (10 atoms, 45 k-points): 19 s on 4 vCPUs (Intel Xeon).", "Our DFT code, r²SCAN+rVV10 relaxation, 5 runs (10 atoms): from 6 s (60 k-points, 2 steps) to 24 s (54 k-points, 11 steps) on 16 vCPUs (Intel Xeon), summing to 68 s.", "Our DFT code, r²SCAN+rVV10 single point with band energies, 4 runs (10 atoms, 80 k-points): from 8 s (bands at 91 k-points) to 23 s (bands at 215 k-points) on 16 vCPUs (Intel Xeon), summing to 55 s.", "Our DFT code, r²SCAN+rVV10+SOC single point with band energies (10 atoms, 45 k-points, bands at 16 k-points): 20 s on 16 vCPUs (Intel Xeon).", "Together these used 45 vCPU-minutes."]}}